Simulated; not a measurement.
{"material": "amorphous Si₄₄C₂₆H₂₄O₆ at 2.116 g/cm³", "family": "covalent amorphous films", "design": {"base": "Si", "second": "C", "second_percent": 26, "third": "O", "third_percent": 6, "fourth": "H", "fourth_percent": 24, "packing": 90}, "nominal_atomic_percent": {"C": 26.0, "H": 24.0, "O": 6.0, "Si": 44.0}, "method": "One cell of this glass, which learned potentials quenched from the melt and DFT then relaxed. One cell's values scatter about the glass's. Springs hindered gas molecules from forming while it was hot, and O from bonding to C or H. The density is an input. So fast a quench leaves far more dangling bonds than a real film has, and the composition may really crystallise or unmix. VASP then calculated the cells in r²SCAN+rVV10 at one k-point, without spin. A cell counts as relaxed if no force is over 0.15 eV/Å. A learned potential proposes how the ions follow a strain or a field, and directions in which it slides are pinned. That can leave one cell's modulus a fifth too high. The moduli are Voigt's averages, an upper bound. Neighbours are counted within 0.4 Å of the sum of their covalent radii but not across four-membered rings, and their means are over the atoms other than hydrogen. The mean bond length averages each kind of bond's median, and leaves out bonds to hydrogen. The formation energy is from the elements' crystals and molecules, whose runs had their own cutoff and k-meshes, with no correction. The electrons' responses are plain r²SCAN's. The spectrum is of independent electrons on a finer mesh, with the empty bands raised by HSE06's shift. The index is at 633 nm, from ε∞ in a finite field, with that spectrum's dispersion. A defect's absorption can pull a cell's index below √ε∞.", "check_against_measurements": {"summary": "Against measurements on deposited films, at their measured densities, this method's mean error, and its root-mean-square error in a change, were: Young's modulus 15% high and 31% (9 cases, and 4 with no value); index 31% high and 76% (10 cases, and 7 with no value); dielectric constant κ 4% low and 23% (13 cases, and 1 with no value). Over amorphous materials of all sorts, they were 1% high and 2% for 50 bond lengths, and 1% high and 13% for 53 coordination numbers. The index did no better than predicting no change. No formation energy or thermal conductivity was compared.", "properties": {"Young's modulus": {"bar": "missed, with an error in a change of 31%, against a bar of 22% and 143% for predicting no change", "least_change_taken_as_resolved": "37%"}, "dielectric constant κ": {"bar": "missed, with an error in a change of 23%, against a bar of 15% and 40% for predicting no change", "least_change_taken_as_resolved": "27%"}, "mean bond length": {"bar": "missed, with an error in a change of 2.7% among films, against a bar of 2% and 22% for predicting no change", "least_change_taken_as_resolved": "4%"}, "mean coordination number": {"bar": "missed, with an error in a change of 13% (15% among films), against a bar of 10% and 69% for predicting no change", "least_change_taken_as_resolved": "17%"}}, "failed": {"refractive index": "an error in a change of 76%, against a bar of 3.5% and 18% for predicting no change"}}, "atoms_in_the_cell": {"C": 31, "H": 28, "O": 7, "Si": 52}, "density_g_per_cm3": 2.116, "youngs_modulus_gpa": 92.883, "mean_coordination": 3.778, "mean_bond_length_angstrom": 1.927, "formation_energy_ev_per_atom": -0.116, "pressure_gpa": 0.134, "static_dielectric_constant": 7.862, "refractive_index": 2.489, "bulk_modulus_gpa": 53.776, "shear_modulus_gpa": 38.314, "electronic_dielectric_constant": 5.294, "hse06_gap_between_levels_at_gamma_ev": 1.41, "failures": [], "structure_from_the_learned_potential": {"cubic_cell_side_angstrom": 11.569, "positions_angstrom": {"C": [[11.087, 3.638, 11.122], [1.565, 6.904, 3.577], [2.358, 3.808, 9.783], [11.286, 5.019, 5.431], [3.858, 1.159, 10.562], [6.297, 2.655, 10.178], [0.466, 8.854, 9.081], [8.348, 2.913, 0.717], [0.48, 8.162, 0.627], [9.278, 1.944, 9.508], [3.145, 6.709, 11.213], [7.854, 0.028, 11.358], [6.565, 5.549, 11.273], [10.421, 6.835, 3.171], [8.842, 4.934, 9.448], [1.065, 5.464, 1.255], [5.712, 1.443, 1.473], [6.622, 4.435, 2.207], [10.679, 1.064, 0.898], [9.312, 5.722, 1.046], [10.875, 0.184, 7.762], [2.007, 11.015, 0.709], [0.09, 6.043, 10.119], [4.176, 3.876, 0.607], [0.75, 1.135, 9.846], [10.303, 10.397, 10.622], [4.245, 2.575, 7.71], [8.674, 4.722, 4.211], [1.747, 2.424, 0.974], [11.434, 3.552, 8.181], [10.883, 3.577, 2.627]], "H": [[8.052, 8.941, 4.361], [5.703, 4.578, 6.491], [7.702, 7.362, 2.585], [3.21, 2.156, 5.217], [0.82, 10.304, 5.952], [9.466, 10.368, 1.752], [6.446, 8.142, 0.57], [10.706, 0.131, 5.006], [7.476, 10.367, 6.201], [5.687, 0.426, 8.553], [6.933, 2.793, 7.55], [5.961, 10.166, 4.371], [8.953, 6.056, 6.776], [3.999, 5.303, 8.077], [1.877, 8.374, 6.807], [3.757, 0.156, 6.44], [3.516, 9.102, 3.972], [10.953, 2.353, 5.11], [0.861, 0.636, 2.928], [2.562, 10.264, 8.097], [10.069, 9.696, 6.151], [1.489, 3.164, 4.318], [4.669, 4.954, 9.874], [9.28, 8.536, 1.204], [6.279, 4.994, 8.555], [6.879, 10.531, 2.097], [11.432, 7.751, 5.69], [8.213, 0.874, 7.167]], "O": [[3.519, 9.552, 10.483], [8.166, 11.432, 3.958], [9.027, 3.631, 6.91], [3.383, 7.878, 8.662], [2.129, 4.401, 6.886], [5.052, 10.594, 0.463], [1.687, 1.496, 7.088]], "Si": [[0.585, 4.262, 9.756], [3.516, 4.872, 10.775], [8.29, 1.536, 3.928], [1.308, 6.624, 11.402], [3.199, 4.074, 8.106], [0.039, 3.444, 4.359], [7.827, 4.746, 0.844], [6.116, 2.243, 4.641], [7.027, 2.566, 2.003], [0.425, 1.689, 8.092], [7.903, 1.862, 10.783], [10.089, 5.212, 10.942], [0.57, 4.914, 7.064], [0.009, 6.731, 4.636], [2.112, 8.853, 8.184], [1.585, 9.44, 1.357], [0.444, 3.76, 1.13], [9.054, 7.326, 1.988], [10.786, 1.875, 10.739], [5.747, 3.117, 6.747], [3.866, 6.879, 1.453], [5.016, 2.325, 0.005], [2.215, 2.056, 10.664], [2.411, 5.463, 2.583], [3.224, 1.531, 6.552], [9.455, 4.759, 5.791], [9.835, 5.096, 2.804], [9.16, 6.529, 8.425], [0.983, 0.788, 1.45], [6.904, 4.497, 9.798], [11.024, 10.832, 6.158], [9.602, 11.204, 0.553], [7.396, 10.209, 4.731], [3.139, 3.183, 2.022], [11.569, 10.877, 9.339], [6.404, 11.352, 0.978], [11.489, 6.944, 8.484], [8.523, 10.509, 9.894], [8.354, 8.175, 9.807], [9.691, 2.272, 1.961], [3.597, 10.973, 11.348], [5.382, 5.167, 1.125], [10.953, 8.667, 10.654], [4.028, 8.0, 10.177], [4.529, 1.492, 2.997], [7.028, 4.234, 3.925], [2.701, 8.283, 3.042], [9.596, 3.514, 8.491], [9.118, 0.526, 8.288], [6.409, 7.394, 10.849], [5.038, 1.634, 9.13], [0.319, 6.938, 2.095]]}}, "structure_relaxed_by_dft": {"cubic_cell_side_angstrom": 11.569, "positions_angstrom": {"C": [[11.082, 3.637, 11.123], [1.561, 6.887, 3.567], [2.342, 3.808, 9.789], [11.334, 4.974, 5.409], [3.855, 1.165, 10.563], [6.296, 2.663, 10.196], [0.442, 8.819, 9.071], [8.349, 2.936, 0.742], [0.488, 8.17, 0.62], [9.266, 1.969, 9.508], [3.163, 6.666, 11.208], [7.886, 0.048, 11.361], [6.554, 5.554, 11.291], [10.433, 6.824, 3.167], [8.823, 4.958, 9.479], [1.074, 5.462, 1.212], [5.726, 1.412, 1.499], [6.61, 4.472, 2.229], [10.684, 1.074, 0.9], [9.322, 5.732, 1.047], [10.857, 0.228, 7.737], [2.028, 11.043, 0.757], [0.066, 6.053, 10.087], [4.173, 3.856, 0.638], [0.751, 1.153, 9.822], [10.33, 10.439, 10.598], [4.252, 2.61, 7.741], [8.725, 4.602, 4.131], [1.768, 2.422, 0.965], [11.418, 3.58, 8.182], [10.947, 3.56, 2.611]], "H": [[8.321, 9.003, 4.332], [5.645, 4.605, 6.498], [7.68, 7.245, 2.675], [3.234, 2.221, 5.242], [0.843, 10.409, 5.894], [9.524, 10.314, 1.707], [6.416, 8.121, 0.679], [10.555, 0.053, 4.986], [7.479, 10.509, 6.025], [5.694, 0.438, 8.541], [6.932, 2.84, 7.551], [6.08, 9.916, 4.16], [8.368, 6.437, 7.069], [3.977, 5.361, 8.116], [1.931, 8.483, 6.821], [3.758, 0.198, 6.476], [3.565, 9.005, 3.985], [10.942, 2.332, 5.091], [0.824, 0.689, 2.953], [2.557, 10.319, 8.236], [10.161, 9.623, 6.249], [1.553, 3.054, 4.347], [4.673, 4.86, 9.873], [9.163, 8.582, 1.331], [6.257, 5.005, 8.564], [6.847, 10.4, 1.999], [11.422, 7.699, 5.731], [8.196, 0.897, 7.159]], "O": [[3.412, 9.464, 10.654], [8.129, 11.445, 3.726], [9.019, 3.701, 6.932], [3.422, 7.928, 8.685], [2.139, 4.446, 6.908], [5.108, 10.614, 0.31], [1.664, 1.545, 7.055]], "Si": [[0.578, 4.267, 9.764], [3.522, 4.825, 10.787], [8.251, 1.53, 3.872], [1.305, 6.614, 11.361], [3.21, 4.107, 8.132], [0.116, 3.38, 4.322], [7.822, 4.762, 0.851], [6.078, 2.254, 4.63], [6.997, 2.594, 2.022], [0.413, 1.724, 8.076], [7.903, 1.883, 10.798], [10.088, 5.212, 10.941], [0.572, 4.919, 7.071], [0.011, 6.716, 4.63], [2.135, 8.888, 8.231], [1.679, 9.41, 1.277], [0.48, 3.756, 1.099], [9.02, 7.309, 2.038], [10.777, 1.877, 10.734], [5.737, 3.138, 6.736], [3.897, 6.868, 1.449], [5.022, 2.306, 0.03], [2.215, 2.061, 10.662], [2.408, 5.441, 2.546], [3.224, 1.577, 6.572], [9.583, 4.458, 5.628], [9.893, 5.078, 2.753], [9.03, 6.56, 8.414], [0.98, 0.809, 1.466], [6.887, 4.505, 9.806], [11.014, 10.838, 6.158], [9.623, 11.215, 0.545], [7.474, 10.196, 4.573], [3.164, 3.143, 2.058], [11.557, 10.933, 9.305], [6.424, 11.332, 0.945], [11.401, 6.959, 8.45], [8.538, 10.516, 9.887], [8.45, 8.174, 9.959], [9.709, 2.29, 1.953], [3.589, 10.996, 11.361], [5.374, 5.146, 1.131], [10.95, 8.699, 10.677], [4.036, 7.983, 10.216], [4.482, 1.335, 3.037], [7.013, 4.246, 3.94], [2.729, 8.241, 3.026], [9.59, 3.554, 8.526], [9.099, 0.553, 8.285], [6.434, 7.411, 10.931], [5.044, 1.64, 9.142], [0.33, 6.926, 2.075]]}}, "run_times": ["melt and quenches on learned NEPs in LAMMPS, and an anneal on PET-MAD-S 1.6, 6 runs (116 to 118 atoms): 2,998 to 3,150 s each on 4 vCPUs (Intel Xeon).", "r²SCAN+rVV10 relaxation in VASP, 6 runs (116 to 118 atoms): 594 to 1,678 s each on 16 vCPUs (AMD EPYC, Intel Xeon).", "r²SCAN response to a field in VASP, 4 runs (116 to 118 atoms): 863 to 2,378 s each on 16 vCPUs (AMD EPYC, Intel Xeon).", "r²SCAN+rVV10 force constants in VASP, 4 runs (116 to 118 atoms): 647 to 1,119 s each on 16 vCPUs (AMD EPYC).", "r²SCAN+rVV10 elastic constants in VASP, 6 runs (116 to 118 atoms): 1,112 to 2,458 s each on 16 vCPUs (AMD EPYC, Intel Xeon).", "HSE06 levels in VASP, 4 runs (116 to 118 atoms): 111 to 141 s each on 16 vCPUs (AMD EPYC).", "r²SCAN optical spectrum in VASP, 4 runs (116 to 118 atoms): 483 to 698 s each on 16 vCPUs (AMD EPYC, Intel Xeon).", "r²SCAN response to a field in VASP (again, by damped steps, as the Born charges had missed their sum rule), 2 runs (116 atoms): 5,163 to 6,001 s each on 16 vCPUs (AMD EPYC)."]}